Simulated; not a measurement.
{"subject": "Diffusion of one Sn adatom on monolayer MoS₂", "series": ["Adatoms on monolayer MoS₂, in which the adatom changes", "Sn adatoms on free-standing monolayers, in which the monolayer changes"], "substrate": "The cell has Mo₁₆S₃₂ and one adatom, in 12.69 × 12.69 Å at 60°, and is 18.6 Å high. The sheet is free-standing, with no atom held, and its unstrained r²SCAN+rVV10 lattice constant is 3.172 Å. The clean slab was relaxed in each semilocal method, also from one random shake, which found nothing lower by over 0.02 eV.", "method": {"r²SCAN+rVV10": "Plane-wave PAW in the DFT code, with a cutoff of 450 eV (the middle of a smooth one), 2 × 2 k-points centred on Γ, Gaussian smearing of 0.01 eV extrapolated to zero, and a dipole correction. Spin is collinear, with a free moment. Each site and saddle is converged to 0.03 eV/Å on DFT's own forces, and each saddle's DFT curvature along its path is negative or nearly zero, unless a doubt says otherwise. Forces had an SCF tolerance of 1e-6 eV an atom, which is looser than the default. Each energy had the default, and the program's search for lower electronic states.", "rev-vdW-DF2": "Converged in the same way at its own lattice constant (-0.1%), with a cutoff of 420 eV. r²SCAN+rVV10's points didn't give its barriers, so it had a search of its own, from those paths.", "PBEsol": "Converged in the same way at its own lattice constant (-1.0%), with a cutoff of 420 eV. r²SCAN+rVV10's points didn't give its barriers, so it had a search of its own, from those paths.", "HSE06+D3(BJ)": "Single points on r²SCAN+rVV10's structures, at 420 eV, with the search for lower electronic states. D3 has its published weights, under which its coefficients can jump along a path, so the barriers are HSE06's without it. Only each route's highest saddle was repeated.", "search": "The learned potential PET-MAD-S v1.6.0, corrected to this case's 27 r²SCAN+rVV10 points, proposed the structures. From 6 unlike places it found 1 site and traced 1 path between sites. Exchange with the surface's atoms isn't covered. Every energy here is DFT's, but which sites a saddle joins, and the stability of each point in other directions, rest on that corrected potential.", "left_out": "The energies have no zero-point or thermal part, and no spin–orbit coupling. The cell is neutral, and the surface has no defects but those named."}, "known_errors": ["Against 87 measured barriers on flat faces, mostly of metals, r²SCAN+rVV10's median error is 26% (0.08 eV), more often too high than too low, which misses our mark of 20%. Between cases that share an adatom or a substrate and differ by over 0.1 eV, it has the right order in 169 of 186 pairs, with a mean error of 47% of the mean difference. The measurements have errors too, and those of different laboratories sometimes differ severalfold. Only 9 of them aren't on metals (Ge(001), Si(001), TiO2(110), graphene), and there the median error is 31% (0.09 eV), or 26% in PBEsol.", "Against 26 measured adsorption energies of metal atoms, nearly all on metals, r²SCAN+rVV10's median error is 26% (0.53 eV; always guessing the measured median gives 15%), and it binds too strongly in 21. That misses our mark of 10%.", "A harder search from other starts, begun on another potential, was made for 10 random cases of this sort. It changed 1 of 8 barriers by over 0.03 eV (+0.03 eV), and 1 more had a value in only one of the searches. Rearranged structures are only met by chance, and it met one over 0.1 eV below the usual search's lowest in none of those cases. In one its lowest site was 0.4 eV (15%) higher.", "In 5 random cases on sheets, a wider cell changed barriers by a mean of 0.01 eV (2% of their mean size) and at most 0.02 eV, and adsorption energies by a mean of 0.03 eV (1% of their mean size) and at most 0.08 eV. In 1 case the larger cell gave no barrier."], "meanings": "An adsorption energy is from the clean slab and the free atom, and is negative where the atom binds. A barrier for hopping is the highest saddle on the lowest route that was found from the adatom's lowest site to a copy of it, less that site's energy. A structure counts as rearranged, and not as a site, if an atom of the slab has left its place, or if the adatom lies over 2 Å below where it would touch the slab from above (by covalent radii).", "energies_eV": {"barrier for hopping, in the easiest direction": {"r²SCAN+rVV10": 0.195, "HSE06": 0.177}, "adsorption energy": {"r²SCAN+rVV10": -1.187, "rev-vdW-DF2": -1.21, "PBEsol": -1.21, "HSE06+D3(BJ)": -1.359}}, "not_found": ["rev-vdW-DF2 has no barrier for hopping in the easiest direction, as it didn't converge on a saddle at the top of the path.", "PBEsol has no barrier for hopping in the easiest direction, as it didn't converge on a saddle at the top of the path."], "agreement_between_methods": ["The barrier for hopping spans 0.018 eV among these 2 methods, or 10% of their mean size.", "The adsorption energy spans 0.172 eV among these 4 methods, or 14% of their mean size.", "They agree on the sign of each energy that more than one of them gives."], "rates_per_second": {"about": "At 25, 100, 250 and 400 °C, for crossing one copy of that saddle from the site that its barrier counts from, by transition-state theory with no tunnelling or recrossing. Every method takes r²SCAN+rVV10's prefactors, which treat the adatom alone, on a held slab, as a quantum harmonic oscillator. The prefactors haven't been checked against measurements, and an error of 0.1 eV in a barrier changes a rate 49-fold at 25 °C and 5.6-fold at 400 °C.", "hopping, in the easiest direction": {"prefactor": "3.1e11, 3.1e11, 3.1e11, 3.1e11 (from vibrations of 0.5, 0.5 and 3.5 THz at the site, and 1.1 and 3.0 THz across the saddle)", "r²SCAN+rVV10": "1.6e8, 7.3e8, 4.1e9, 1.1e10", "HSE06": "3.2e8, 1.3e9, 6.2e9, 1.5e10", "fastest_over_slowest": "2, 1.8, 1.5, 1.4"}}, "routes_in_r²SCAN+rVV10": {"barrier for hopping, in the easiest direction": "Routes of this height span the whole plane. On the corrected potential one of them has 1 move, of 3.2 Å, and advances by (3.2, 0.0) Å."}, "sites_and_saddles_in_r²SCAN+rVV10": {"lowest site": {"place": "the site above S", "nearest_neighbours_A": "1 S at 2.52", "height_over_the_clean_slab's_outermost_atom_A": 2.51, "most_displaced_atom_of_the_slab": "Mo, by 0.03 Å", "adatom's_Bader_charge_e": 0.36, "adatom's_Hirshfeld_moment_muB": 1.28, "cell's_moment_muB": 2.0, "highest_filled_and_lowest_empty_level_at_the_sampled_k_points_from_the_vacuum_eV": {"r²SCAN+rVV10": [-4.71, -3.98], "HSE06+D3(BJ)": [-4.78, -3.79]}, "atoms_around_the_adatom_A": "Sn 0.00 0.00 0.00; S 0.07 -0.04 -2.52; S -3.10 -0.04 -2.50; S -1.51 2.71 -2.50; S -1.52 -2.78 -2.50; S 1.65 2.71 -2.50; S 1.66 -2.78 -2.50; S 3.24 -0.04 -2.50"}, "saddle of the hop": {"energy_over_the_lowest_site_eV": 0.195, "place": "0.9 Å from a hexagon's centre", "nearest_neighbours_A": "2 S at 2.68", "height_over_the_clean_slab's_outermost_atom_A": 2.21, "most_displaced_atom_of_the_slab": "S, by 0.05 Å", "adatom's_Bader_charge_e": 0.61, "adatom's_Hirshfeld_moment_muB": 0.91, "cell's_moment_muB": 2.0, "highest_filled_and_lowest_empty_level_at_the_sampled_k_points_from_the_vacuum_eV": {"r²SCAN+rVV10": [-4.17, -3.86], "HSE06+D3(BJ)": [-4.25, -3.61]}, "adatom's_rough_share_of_the_motion_along_the_path": 0.83, "atoms_around_the_adatom_A": "Sn 0.00 0.00 0.00; S 1.56 -0.02 -2.18; S -1.56 -0.02 -2.18; S 0.00 2.73 -2.20; S 0.00 -2.78 -2.21; Mo 0.00 -0.96 -3.78"}}, "in_the_other_searches": {"rev-vdW-DF2": {"lowest site": {"place": "the site above S", "nearest_neighbours_A": "1 S at 2.54", "size_of_the_adatom's_moment_muB": 1.25}}, "PBEsol": {"lowest site": {"place": "0.9 Å from the site above Mo", "nearest_neighbours_A": "2 S at 2.58", "size_of_the_adatom's_moment_muB": 0.0}}}, "clean_surface": {"band_edges_on_a_Γ_centred_3x3_mesh_from_the_vacuum_eV": {"r²SCAN+rVV10": [-6.16, -4.39], "HSE06+D3(BJ)": [-6.38, -4.23]}, "the_same_at_the_k_points_of_the_adatom's_runs,_which_can_miss_the_edges": {"r²SCAN+rVV10": [-6.16, -4.21], "HSE06+D3(BJ)": [-6.42, -4.01]}}, "free_atom": {"moment_muB": {"r²SCAN+rVV10": 2.0, "rev-vdW-DF2": 2.0, "PBEsol": 2.0, "HSE06+D3(BJ)": 2.0}, "has_fractional_occupations_in": ["rev-vdW-DF2", "PBEsol"]}, "notes_on_the_results": {"doubts": ["The methods give the adatom unlike spins at its lowest site, with 1.3 μB in r²SCAN+rVV10, 1.2 μB in rev-vdW-DF2, 0.0 μB in PBEsol and 1.3 μB in HSE06+D3(BJ)."]}, "run_times": ["r²SCAN+rVV10 scan of a sheet's lattice constant in the DFT code (3 atoms): 13 s on 8 vCPUs (AMD EPYC).", "r²SCAN+rVV10 relaxation of a clean slab (48 atoms): 111 s on 16 vCPUs (AMD EPYC).", "search for sites and paths on the learned potential PET-MAD-S v1.6.0 (49 atoms): 59 s on 8 vCPUs (Intel Xeon).", "r²SCAN+rVV10 single points that steer the search in the DFT code, 6 runs (49 atoms): 69 to 347 s each on 16 vCPUs (AMD EPYC, Intel Xeon).", "search for sites and paths on the learned potential PET-MAD-S v1.6.0, corrected to the DFT points so far, 12 runs (49 atoms): 71 to 225 s each on 8 vCPUs (AMD EPYC, Intel Xeon).", "r²SCAN+rVV10 points that settle a minimum, and its search for lower states, in the DFT code (49 atoms): 306 s on 16 vCPUs (AMD EPYC).", "r²SCAN+rVV10 points that settle a saddle, and its search for lower states, in the DFT code (49 atoms): 1,090 s on 16 vCPUs (AMD EPYC).", "r²SCAN+rVV10 single point of a clean slab, with the search for lower states, in the DFT code (48 atoms): 105 s on 16 vCPUs (AMD EPYC).", "r²SCAN+rVV10 states of a free atom in the DFT code (1 atoms): 148 s on 8 vCPUs (AMD EPYC).", "r²SCAN+rVV10 single point of a clean slab, for its band edges, in the DFT code (48 atoms): 6 s on one H200.", "r²SCAN+rVV10 single points for the adatom's vibrations in the DFT code, 2 runs (49 atoms): 120 to 435 s each on 16 vCPUs (AMD EPYC, Intel Xeon).", "rev-vdW-DF2 scan of a sheet's lattice constant in the DFT code (3 atoms): 16 s on 8 vCPUs (AMD EPYC).", "rev-vdW-DF2 relaxation of a clean slab, 2 runs (48 atoms): 12 to 43 s each on 16 vCPUs (AMD EPYC).", "rev-vdW-DF2 single point of a clean slab, with the search for lower states, in the DFT code (48 atoms): 37 s on 16 vCPUs (AMD EPYC).", "rev-vdW-DF2 states of a free atom in the DFT code (1 atoms): 54 s on 8 vCPUs (AMD EPYC).", "rev-vdW-DF2 points that settle a minimum, and its search for lower states, in the DFT code, 2 runs (49 atoms): 141 to 152 s each on 16 vCPUs (AMD EPYC, Intel Xeon).", "rev-vdW-DF2 points that settle a saddle, and its search for lower states, in the DFT code, 4 runs (49 atoms): 215 to 2,828 s each on 16 vCPUs (AMD EPYC 9755, Intel Xeon).", "rev-vdW-DF2 single points that steer the search in the DFT code, 2 runs (49 atoms): 50 to 240 s each on 16 vCPUs (Intel Xeon).", "PBEsol scan of a sheet's lattice constant in the DFT code (3 atoms): 12 s on 8 vCPUs (AMD EPYC).", "PBEsol relaxation of a clean slab, 2 runs (48 atoms): 7 to 41 s each on 16 vCPUs (AMD EPYC).", "PBEsol single point of a clean slab, with the search for lower states, in the DFT code (48 atoms): 29 s on 16 vCPUs (AMD EPYC).", "PBEsol states of a free atom in the DFT code (1 atoms): 70 s on 8 vCPUs (AMD EPYC).", "PBEsol points that settle a minimum, and its search for lower states, in the DFT code, 2 runs (49 atoms): 118 to 192 s each on 16 vCPUs (AMD EPYC, Intel Xeon).", "PBEsol points that settle a saddle, and its search for lower states, in the DFT code, 5 runs (49 atoms): 138 to 865 s each on 16 vCPUs (AMD EPYC, Intel Xeon).", "PBEsol single points that steer the search in the DFT code (49 atoms): 57 s on 16 vCPUs (AMD EPYC).", "HSE06+D3(BJ) single point of a clean slab, with the search for lower states, in the DFT code (48 atoms): 26 s on one H100.", "HSE06+D3(BJ) states of a free atom in the DFT code (1 atoms): 107 s on 8 vCPUs (AMD EPYC).", "HSE06+D3(BJ) single point of a clean slab, for its band edges, in the DFT code (48 atoms): 9 s on one H100.", "HSE06+D3(BJ) single points, with the search for lower states, in the DFT code (49 atoms): 1,409 s on 32 vCPUs (AMD EPYC)."]}